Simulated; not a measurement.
{"formula": "Ca2VPt3Si4", "space_group": "P-4m2", "property": "magnetic moments under pressure", "method": {"name": "r²SCAN, from cells of slightly less and more volume with the shape and atoms relaxed, at 0 K", "program": "dft", "known_error": "In our tests of r²SCAN on three strongly magnetic metals, the net moment's fall with pressure was within 12% of the measured one in two of them, but three times too small in YFe₂, and in 29 crystals whose d ln m/d ln V was 1 or more, another meta-GGA found no magnetic order in half, and typically differed by a factor of two in the rest."}, "notes": ["The values leave out spin–orbit coupling.", "The remaining notes are on the crystal's structure and ground state.", "A non-collinear magnetic order, of which none was calculated, may be lower.", "r²SCAN can give a metal moments that are too large, or that the real one lacks, and can choose the wrong order."], "structure": {"cell": {"a": 4.147, "c": 10.186}, "sites": [["Ca", "2g", 0, 0.5, 0.2529], ["V", "1a", 0, 0, 0], ["Pt", "1b", 0.5, 0.5, 0], ["Pt", "2g", 0, 0.5, 0.6236], ["Si", "1c", 0.5, 0.5, 0.5], ["Si", "1d", 0, 0, 0.5], ["Si", "2g", 0, 0.5, 0.8647]], "relaxed_in": "r²SCAN", "starting_structure": "a calculated one from the Alexandria database"}, "values": {"log_moment_slope_with_log_volume": 1.1, "hydrostatic_bulk_modulus_GPa": 127}, "ground_state": {"method": "r²SCAN", "program": "dft", "energy_above_hull_meV_per_atom": 43, "magnetic_order": "antiferromagnetic"}, "notes_on_the_results": {"notes": ["With 2% less and more volume (steps of 0.02 in ln V), and the shape and atoms relaxed, in the same magnetic order, the pressure changes by +2.66 and −2.42 GPa, which is a bulk modulus of 127 GPa. Each 1% of volume changes a by 0.40% and c by 0.21%.", "The integral of the spin density's size, which is 0.29 μB per atom, changes by −2.28% when squeezed and by +2.11% when stretched, so d ln m/d ln V is 1.10."]}, "run_times": {"this_property": ["r²SCAN relaxation in a fixed cell, 5 runs (20 atoms, 294 k-points, spin-polarised): from 46 s (1 step) to 1.8 min (4 steps) on 16 vCPUs (Intel Xeon), summing to 7.4 min."]}}